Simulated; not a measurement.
{"formula": "C14H13N3O2", "space_group": "P-1", "property": "orbital make-up of the electronic states", "method": {"name": "r²SCAN+rVV10, with Löwdin's projections of the states", "program": "our DFT code", "known_error": "In our tests on 61 crystals, our DFT code and VASP agreed within 0.05 eV on a centre and 1 point on a share nine times in ten, but another choice of orbitals often changes a share by 10 to 60% of itself, and typically moves a centre by 0.1 eV, or by 0.3 for an early metal's d and 0.7 for a metal's p."}, "notes": ["Our DFT code projects the states on free atoms' orbitals, made orthogonal by Löwdin's method, and our own script averages over energy, so counts and shares are approximate.", "A shell's centre is the mean energy of the middle 80% of its filled states, over all its element's atoms, and its marks are the means around their 10% and 90% points. Its count includes its share of the bonds, so a formally empty shell has one too.", "Energies are from the valence-band top, and states are counted down to −12 eV. A shell may have gaps between its marks, so its centre is a mean and needn't be a level. Weight in a distant band can pull a mark far out, and the centre too.", "The shares of the highest filled and the lowest empty state are means over any states that are degenerate with them. Those within 0.3 eV can differ, since a flatter band nearby can outweigh that state.", "The rest of the states lies in shells that aren't named, such as most elements' outer s, or in no orbital, as between the atoms.", "The remaining notes are on the crystal's structure and ground state.", "In a crystal of molecules, the gap in r²SCAN+rVV10 was typically 35 to 45% narrower than by G₀W₀ in our tests."], "caution": "Some of these results are doubtful; see the notes after them.", "values": {"filled_shells": {"C 2p": {"electrons_per_atom": 2.7, "centre_eV": -4.83, "lower_mark_eV": -9.6, "upper_mark_eV": -1.1}, "H 1s": {"electrons_per_atom": 0.7, "centre_eV": -5.35, "lower_mark_eV": -10.0, "upper_mark_eV": -2.5}, "O 2p": {"electrons_per_atom": 4.5, "centre_eV": -3.59, "lower_mark_eV": -8.0, "upper_mark_eV": -0.4}, "N 2p": {"electrons_per_atom": 3.7, "centre_eV": -3.4, "lower_mark_eV": -9.7, "upper_mark_eV": -0.5}}, "shares_within_0.3_eV_of_the_valence_band_top_percent": {"O 2p": 42, "N 2p": 31, "C 2p": 16, "H 1s": 2, "the rest": 8}, "shares_within_0.3_eV_of_the_conduction_band_bottom_percent": {"C 2p": 65, "N 2p": 20, "O 2p": 10, "H 1s": 1, "the rest": 5}, "shares_of_the_highest_filled_state_percent": {"O 2p": 38, "N 2p": 33, "C 2p": 18, "H 1s": 2, "the rest": 9}, "shares_of_the_lowest_empty_state_percent": {"C 2p": 67, "N 2p": 16, "O 2p": 11, "H 1s": 1, "the rest": 5}}, "structure": {"cell": {"a": 7.486, "b": 8.282, "c": 10.957, "alpha": 80.03, "beta": 71.29, "gamma": 70.56}, "sites": [["C", "2i", 0.0216, 0.2002, 0.2129], ["C", "2i", 0.0803, 0.3078, 0.4134], ["C", "2i", 0.0927, 0.7329, 0.5667], ["C", "2i", 0.1228, 0.7887, 0.6688], ["C", "2i", 0.1327, 0.7646, 0.2275], ["C", "2i", 0.2172, 0.2902, 0.2917], ["C", "2i", 0.2491, 0.7123, 0.0931], ["C", "2i", 0.332, 0.1665, 0.8749], ["C", "2i", 0.3356, 0.3172, 0.7965], ["C", "2i", 0.3736, 0.8497, 0.8905], ["C", "2i", 0.3785, 0.0163, 0.8152], ["C", "2i", 0.3836, 0.3123, 0.6635], ["C", "2i", 0.4066, 0.331, 0.2719], ["C", "2i", 0.4305, 0.1554, 0.6133], ["H", "2i", 0.0029, 0.1573, 0.1307], ["H", "2i", -0.0159, 0.848, 0.2301], ["H", "2i", 0.1129, 0.3513, 0.4892], ["H", "2i", 0.1206, 0.6503, 0.292], ["H", "2i", 0.2033, 0.7194, 0.4736], ["H", "2i", 0.1774, 0.647, 0.0532], ["H", "2i", 0.2067, 0.8321, 0.263], ["H", "2i", 0.2551, 0.8222, 0.6579], ["H", "2i", 0.2987, 0.1652, 0.9789], ["H", "2i", 0.3037, 0.4372, 0.8378], ["H", "2i", 0.3985, 0.6286, 0.0878], ["H", "2i", 0.3879, 0.4267, 0.5995], ["H", "2i", 0.4696, 0.1469, 0.5097], ["O", "2i", 0.2628, 0.8685, 0.012], ["O", "2i", 0.4219, 0.4081, 0.3521], ["N", "2i", 0.1891, 0.2377, 0.1925], ["N", "2i", 0.4287, 0.0098, 0.6871], ["N", "2i", 0.4529, 0.7023, 0.8448]], "relaxed_in": "r²SCAN+rVV10", "starting_structure": "a measured one from the Crystallography Open Database"}, "ground_state": {"method": "r²SCAN+rVV10", "program": "our DFT code", "energy_above_hull_meV_per_atom": 232, "magnetic_order": "none"}, "notes_on_the_results": {"notes": ["What a shell has below the lowest energy that is counted, as in the 2s bands of N, O and F, is left out, so its count can be short. That limit may run through a band here, so the marks and centres of H 1s may depend on it.", "The remaining notes are on the crystal's structure and ground state.", "Its volume ends 7% smaller than in the measured structure from which it began. The calculation leaves out thermal and zero-point expansion."]}, "run_times": {"this_property": ["Our DFT code, r²SCAN+rVV10 single point with density of states (64 atoms, 48 k-points, 336-point k-mesh for the density of states): 3.2 min on 16 vCPUs (Intel Xeon)."]}}